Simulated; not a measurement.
{"formula": "SrHClF2", "space_group": "P2_1/m", "property": "spin–orbit splittings at the band edges", "method": {"name": "r²SCAN with spin–orbit coupling", "program": "dft", "known_error": "In our tests on 11 semiconductors with no atom heavier than tellurium, r²SCAN's split-off energies were typically 5% under the measured ones (in Carrier and Wei, arXiv:cond-mat/0403409), while its gaps are usually too narrow, and its spin splittings have had only one test against measurement (Sakano et al., arXiv:1205.3005)."}, "notes": ["The bands, and so the gap, were made self-consistent with spin–orbit coupling, with no atom moved.", "The crystal has an inversion, which with time reversal keeps every level twofold, so no band's spins are split.", "Coordinates of k are in the reciprocal axes of the conventional cell.", "The remaining notes are on the crystal's structure and ground state.", "The gap of a halide in r²SCAN is typically 25 to 35% too narrow, by our tests."], "values": {"r²SCAN_gap_without_the_coupling_eV": 6.29, "r²SCAN_gap_with_the_coupling_eV": 6.25, "valence_top_at": "zone-boundary point k = (0, 0, 0.5)", "conduction_bottom_at": "Γ", "valence_spin_splitting_meV": 0, "valence_spin_splitting_coefficient_α_eV_Å": 0, "conduction_spin_splitting_meV": 0, "conduction_spin_splitting_coefficient_α_eV_Å": 0}, "structure": {"cell": {"a": 5.181, "b": 4.126, "c": 7.17, "beta": 102.4}, "sites": [["Sr", "2e", 0.1719, 0.25, 0.2458], ["H", "2e", 0.3705, 0.25, 0.868], ["Cl", "2e", 0.7322, 0.25, 0.4406], ["F", "2e", 0.1161, 0.25, 0.8879], ["F", "2e", 0.568, 0.25, 0.8716]], "relaxed_in": "r²SCAN", "starting_structure": "a calculated one from the Alexandria database"}, "ground_state": {"method": "r²SCAN", "program": "dft", "energy_above_hull_meV_per_atom": 0, "magnetic_order": "none"}, "notes_on_the_results": {"notes": ["Without the coupling, neither edge is a threefold level that lies clear of the other bands, so no split-off energy is given."]}, "run_times": {"this_property": ["r²SCAN+SOC single point with band energies (10 atoms, 60 k-points, with a search for the band edges over many further k-points): 12 s on 16 vCPUs (Intel Xeon)."]}}